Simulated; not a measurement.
{"formula": "LiI", "space_group": "Fm-3m", "property": "the electronic and static permittivities, Born charges and optical vibrations at Γ", "method": {"name": "the dielectric response, starting from the crystal as relaxed in HSEsol", "program": "our DFT code", "run_in": "HSEsol", "as_run": ["Our DFT code calculated the response to a field and the vibrations at Γ by perturbation theory in HSEsol, for the relaxed crystal."], "by_quantity": ["birefringence: HSEsol, of the electrons alone, at long wavelengths; in size", "refractive index: HSEsol, of the electrons alone, at long wavelengths"], "in_general": "Perturbation theory gives the electronic permittivity and, except in most magnets, the Born charges. Where it can't take the ground state's functional, another stands in. Harmonic vibrations give the ions' part. Against measurements, r²SCAN's electronic permittivity was typically 5% off (HSE06's 2%), at worst 31% high or 66% low, and the top frequency 3%. Across 120 crystals, r²SCAN's static permittivity was typically 4% off below 20, and 21% above. Our DFT code gives the electrons' response and force constants. A repeat uses VASP. Our own scripts take slopes where runs give only forces or Berry phases, impose symmetry and sum rules, find the modes, and apply Gonze and Lee's formulas."}, "notes": ["Our DFT code calculated the response to a field and the vibrations at Γ by perturbation theory in HSEsol, for the relaxed crystal."], "structure": {"cell": {"a": 5.928}, "sites": [["Li", "4a", 0, 0, 0], ["I", "4b", 0.5, 0.5, 0.5]], "relaxed_in": "HSEsol", "starting_structure": "a measured one from the Crystallography Open Database"}, "values": {"electronic_permittivity": 3.99, "static_permittivity": 15.8, "refractive_index": 1.998, "birefringence": 0, "lowest_optical_vibration_at_Γ_in_cm⁻¹": 143, "highest_vibration_at_Γ_without_the_longitudinal_shift_in_cm⁻¹": 143, "highest_vibration_at_Γ_with_the_longitudinal_shift_in_cm⁻¹": 286}, "notes_on_the_results": {"notes": ["Electronic permittivity ε∞, with the ions held: 3.99. Well below the gap and above the vibrations, the mean gives a refractive index of 1.998.", "Born charges in e, as means over directions: Li +1.30, I −1.30.", "Static permittivity, with the ions free and the cell held: 15.8. The ions' part comes from the vibration at 143 cm⁻¹, whose kinetic energy is 95% Li.", "Optical vibrations at Γ, without the longitudinal shift, in cm⁻¹: 143* (×3). Those marked * are infrared-active. With the field that a long polar wave brings, the highest frequency in any direction is 286 cm⁻¹."]}, "run_times": {"this_calculation": ["Our DFT code, HSEsol DFPT Γ-point phonons with their ground state (2 atoms, 6×6×6 k-mesh): 58 s on 16 vCPUs (Intel Xeon).", "Our DFT code, HSEsol single point (2 atoms, 4×4×4 k-mesh): 3 s on 16 vCPUs (Intel Xeon).", "Our DFT code, HSEsol DFPT permittivity and Born charges with their ground state (2 atoms, 4×4×4 k-mesh, 4×4×4 k-mesh for the field's response in a reduced basis, 3×3×3 k-mesh for the exact exchange in that response): 48 s on 16 vCPUs (Intel Xeon).", "Together these used 29 vCPU-minutes."]}}